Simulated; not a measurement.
{"series": "surface segregation, as the cover changes (dopant: P; crystal: Ge; face: (110))", "what_changes": "the cover", "about": "These values are gathered from the members' own records, and the series may have further members that aren't given here. A pair of members is compared in the methods that have both. The methods disagree on it if two put it in opposite orders, each by more than any stated margin, and it's otherwise too close to tell if one is within that margin. Signs are counted likewise. A percentage is null where the mean size is within the margin. Agreement between methods doesn't show that they're right.", "quantities": [{"quantity": "the segregation energy from a deep layer to the lowest site in the outermost layer of the atoms that it replaces, with any cover left in place, in eV", "methods_and_checks": ["Plane-wave PAW DFT on slabs in the DFT code, with no zero-point terms. The structures were relaxed with r²SCAN+rVV10, and any other method is a single point on those. This sort of step missed our check against measurements. Against 6 measured segregation enthalpies on Si(001) and Ge(001), r²SCAN+rVV10 was off by 0.29 eV on average (53% of their mean size), and too low in 4. On the same structures the error was 0.30 eV (53%) in HSE06-D3(BJ), 0.26 eV (47%) in rev-vdW-DF2, 0.28 eV (51%) in RPBE. Of 9 differences over 0.3 eV between those cases, r²SCAN+rVV10 had the right sign in 8, and was off by 0.39 eV (72%) on average. The references are all one laboratory's, from growth that may not have reached equilibrium, and no compound was checked. RPBE has no dispersion term, so can put a state that dispersion binds, as it does a large adsorbed molecule, far too high. The methods' agreement is therefore also counted without it. "], "members": [{"member": "Cl", "note": "The program warned of one of its states in HSE06-D3(BJ).", "r²SCAN+rVV10": -0.37, "HSE06-D3(BJ)": -0.3, "rev-vdW-DF2": -0.37, "RPBE": -0.35}, {"member": "H", "note": "The program warned of one of its states in HSE06-D3(BJ).", "r²SCAN+rVV10": -0.06, "HSE06-D3(BJ)": -0.12, "rev-vdW-DF2": 0.06, "RPBE": 0.09}], "agreement": {"margin": 0.03, "all methods but RPBE": {"on_each_member's_sign": {"agree": 1, "disagree": 1}, "on_each_pair's_order": {"agree": 1, "disagree": 0}}, "all methods": {"on_each_member's_sign": {"agree": 1, "disagree": 1}, "on_each_pair's_order": {"agree": 1, "disagree": 0}}, "HSE06-D3(BJ) against r²SCAN+rVV10": {"on_each_member's_sign": {"agree": 2, "disagree": 0}, "on_each_pair's_order": {"agree": 1, "disagree": 0}, "mean_difference": 0.005, "mean_absolute_difference_as_percent_of_the_mean_size": 30.2, "mean_absolute_difference_in_changes_between_members_as_percent_of_their_mean_size": 41.9}, "rev-vdW-DF2 against r²SCAN+rVV10": {"on_each_member's_sign": {"agree": 1, "disagree": 1}, "on_each_pair's_order": {"agree": 1, "disagree": 0}, "mean_difference": 0.06, "mean_absolute_difference_as_percent_of_the_mean_size": 27.9, "mean_absolute_difference_in_changes_between_members_as_percent_of_their_mean_size": 38.7}, "RPBE against r²SCAN+rVV10": {"on_each_member's_sign": {"agree": 1, "disagree": 1}, "on_each_pair's_order": {"agree": 1, "disagree": 0}, "mean_difference": 0.085, "mean_absolute_difference_as_percent_of_the_mean_size": 39.5, "mean_absolute_difference_in_changes_between_members_as_percent_of_their_mean_size": 41.9}}}, {"quantity": "the segregation energy from a deep layer to the lowest site in the second outermost layer of the atoms that it replaces, with any cover left in place, in eV", "methods_and_checks": ["Plane-wave PAW DFT on slabs in the DFT code, with no zero-point terms. The structures were relaxed with r²SCAN+rVV10, and any other method is a single point on those. This sort of step missed our check against measurements. Against 6 measured segregation enthalpies on Si(001) and Ge(001), r²SCAN+rVV10 was off by 0.29 eV on average (53% of their mean size), and too low in 4. On the same structures the error was 0.30 eV (53%) in HSE06-D3(BJ), 0.26 eV (47%) in rev-vdW-DF2, 0.28 eV (51%) in RPBE. Of 9 differences over 0.3 eV between those cases, r²SCAN+rVV10 had the right sign in 8, and was off by 0.39 eV (72%) on average. The references are all one laboratory's, from growth that may not have reached equilibrium, and no compound was checked. RPBE has no dispersion term, so can put a state that dispersion binds, as it does a large adsorbed molecule, far too high. The methods' agreement is therefore also counted without it. "], "members": [{"member": "Cl", "note": "The program warned of one of its states in HSE06-D3(BJ).", "r²SCAN+rVV10": -0.3, "HSE06-D3(BJ)": -0.14, "rev-vdW-DF2": -0.48, "RPBE": -0.41}, {"member": "H", "note": "The program warned of one of its states in HSE06-D3(BJ).", "r²SCAN+rVV10": 0.01, "HSE06-D3(BJ)": -0.04, "rev-vdW-DF2": 0.09, "RPBE": 0.13}], "agreement": {"margin": 0.03, "all methods but RPBE": {"on_each_member's_sign": {"agree": 1, "disagree": 1}, "on_each_pair's_order": {"agree": 1, "disagree": 0}}, "all methods": {"on_each_member's_sign": {"agree": 1, "disagree": 1}, "on_each_pair's_order": {"agree": 1, "disagree": 0}}, "HSE06-D3(BJ) against r²SCAN+rVV10": {"on_each_member's_sign": {"agree": 1, "disagree": 0, "too_close_to_tell": 1}, "on_each_pair's_order": {"agree": 1, "disagree": 0}, "mean_difference": 0.055, "mean_absolute_difference_as_percent_of_the_mean_size": 67.7, "mean_absolute_difference_in_changes_between_members_as_percent_of_their_mean_size": 67.7}, "rev-vdW-DF2 against r²SCAN+rVV10": {"on_each_member's_sign": {"agree": 1, "disagree": 0, "too_close_to_tell": 1}, "on_each_pair's_order": {"agree": 1, "disagree": 0}, "mean_difference": -0.05, "mean_absolute_difference_as_percent_of_the_mean_size": 83.9, "mean_absolute_difference_in_changes_between_members_as_percent_of_their_mean_size": 83.9}, "RPBE against r²SCAN+rVV10": {"on_each_member's_sign": {"agree": 1, "disagree": 0, "too_close_to_tell": 1}, "on_each_pair's_order": {"agree": 1, "disagree": 0}, "mean_difference": 0.005, "mean_absolute_difference_as_percent_of_the_mean_size": 74.2, "mean_absolute_difference_in_changes_between_members_as_percent_of_their_mean_size": 74.2}}}, {"quantity": "the segregation energy from a deep layer to a bare top site, whose covering atom goes to the gas as half a molecule, in eV", "methods_and_checks": ["Plane-wave PAW DFT on slabs in the DFT code, with no zero-point terms. The structures were relaxed with r²SCAN+rVV10, and any other method is a single point on those. This sort of step missed our check against measurements. Against 6 measured segregation enthalpies on Si(001) and Ge(001), r²SCAN+rVV10 was off by 0.29 eV on average (53% of their mean size), and too low in 4. On the same structures the error was 0.30 eV (53%) in HSE06-D3(BJ), 0.26 eV (47%) in rev-vdW-DF2, 0.28 eV (51%) in RPBE. Of 9 differences over 0.3 eV between those cases, r²SCAN+rVV10 had the right sign in 8, and was off by 0.39 eV (72%) on average. The references are all one laboratory's, from growth that may not have reached equilibrium, and no compound was checked. RPBE has no dispersion term, so can put a state that dispersion binds, as it does a large adsorbed molecule, far too high. The methods' agreement is therefore also counted without it. "], "members": [{"member": "Cl", "note": "The program warned of one of its states in HSE06-D3(BJ).", "r²SCAN+rVV10": -0.18, "HSE06-D3(BJ)": -0.29, "rev-vdW-DF2": -0.15, "RPBE": -0.64}, {"member": "H", "note": "The program warned of one of its states in HSE06-D3(BJ).", "r²SCAN+rVV10": -1.2, "HSE06-D3(BJ)": -1.3, "rev-vdW-DF2": -1.0, "RPBE": -1.13}], "agreement": {"margin": 0.03, "all methods but RPBE": {"on_each_member's_sign": {"agree": 2, "disagree": 0}, "on_each_pair's_order": {"agree": 1, "disagree": 0}}, "all methods": {"on_each_member's_sign": {"agree": 2, "disagree": 0}, "on_each_pair's_order": {"agree": 1, "disagree": 0}}, "HSE06-D3(BJ) against r²SCAN+rVV10": {"on_each_member's_sign": {"agree": 2, "disagree": 0}, "on_each_pair's_order": {"agree": 1, "disagree": 0}, "mean_difference": -0.105, "mean_absolute_difference_as_percent_of_the_mean_size": 15.2, "mean_absolute_difference_in_changes_between_members_as_percent_of_their_mean_size": 1.0}, "rev-vdW-DF2 against r²SCAN+rVV10": {"on_each_member's_sign": {"agree": 2, "disagree": 0}, "on_each_pair's_order": {"agree": 1, "disagree": 0}, "mean_difference": 0.115, "mean_absolute_difference_as_percent_of_the_mean_size": 16.7, "mean_absolute_difference_in_changes_between_members_as_percent_of_their_mean_size": 16.7}, "RPBE against r²SCAN+rVV10": {"on_each_member's_sign": {"agree": 2, "disagree": 0}, "on_each_pair's_order": {"agree": 1, "disagree": 0}, "mean_difference": -0.195, "mean_absolute_difference_as_percent_of_the_mean_size": 38.4, "mean_absolute_difference_in_changes_between_members_as_percent_of_their_mean_size": 52.0}}}]}